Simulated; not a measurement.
{"formula": "Sr8Sb5I", "space_group": "I-4", "property": "electric field gradients and quadrupole couplings", "method": {"name": "r²SCAN+rVV10", "program": "dft", "known_error": "In our tests on 74 crystals, 83 quadrupole couplings of various elements lay typically 10% from the measured ones, and within 25% four times in five, though small ones can be far off."}, "notes": ["The gradients are for atoms at rest. Vzz is the tensor's principal value of largest size. A coupling is the size of eQVzz/h, for the isotope's tabulated quadrupole moment Q (Stone, IAEA, INDC(NDS)-0833, 2021). A site's number counts its element's sites in the structure's order.", "Spin–orbit coupling is left out, which can move the gradients at and beside Sb and I. In our tests it moved some heavy elements' by next to nothing, and Bi's in Bi₂Se₃ by over half.", "The remaining notes are on the crystal's structure and ground state.", "The gap in r²SCAN+rVV10 is typically 20 to 30% too narrow, by our tests.", "With spin–orbit coupling a gap in r²SCAN+rVV10 is usually too narrow, so it needn't be nearer the real one than the gap without."], "values": {"sites": {"Sr1": {"Vzz_1e21_V_per_m2": 4.02, "asymmetry": 0.25, "isotope": "87Sr", "quadrupole_coupling_size_MHz": 29.6, "highest_NQR_line_MHz": 4.91}, "Sr2": {"Vzz_1e21_V_per_m2": 5.67, "asymmetry": 0.58, "isotope": "87Sr", "quadrupole_coupling_size_MHz": 41.8, "highest_NQR_line_MHz": 6.78}, "Sb1": {"Vzz_1e21_V_per_m2": 6.58, "asymmetry": 0.0, "isotope": "121Sb", "quadrupole_coupling_size_MHz": 86.3, "highest_NQR_line_MHz": 25.9}, "Sb2": {"Vzz_1e21_V_per_m2": 6.54, "asymmetry": 0.76, "isotope": "121Sb", "quadrupole_coupling_size_MHz": 85.9, "highest_NQR_line_MHz": 23.6}, "I": {"Vzz_1e21_V_per_m2": 1.37, "asymmetry": 0.0, "Vzz_axis": "along c", "isotope": "127I", "quadrupole_coupling_size_MHz": 22.8, "highest_NQR_line_MHz": 6.83}}}, "structure": {"cell": {"a": 9.994, "c": 9.977}, "sites": [["Sr", "8g", 0.0743, 0.3146, 0.933], ["Sr", "8g", 0.075, 0.166, 0.3023], ["Sb", "2a", 0, 0, 0], ["Sb", "8g", 0.1321, 0.249, 0.6181], ["I", "2c", 0, 0.5, 0.25]], "relaxed_in": "r²SCAN+rVV10", "starting_structure": "a calculated one from the Alexandria database"}, "ground_state": {"method": "r²SCAN+rVV10", "program": "dft", "energy_above_hull_meV_per_atom": 0, "magnetic_order": "none"}, "notes_on_the_results": {"notes": ["By Löwdin's projections, I's p orbital along the axis of Vzz holds 1.74 electrons, and the two across it 1.74 each on average. These counts move charge from anions to cations, so they compare only between sites with like neighbours, and to about 0.03 electron. In our tests an imbalance of under 0.2 electron followed the gradient poorly."]}, "run_times": {"this_property": ["r²SCAN+rVV10 single point with electric field gradients (14 atoms, 72 k-points): 35 s on 4 vCPUs (Intel Xeon).", "r²SCAN+rVV10 single point (14 atoms, 72 k-points): 44 s on 4 vCPUs (Intel Xeon).", "Together these used 5.3 vCPU-minutes."]}}